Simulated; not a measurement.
{"series": "On the (111) face of a fluorite difluoride, BCl₃ hands one Cl to a metal atom, and leaves with one of the surface's halogen atoms", "what_changes": "the compound", "about": "These values are gathered from the members' own records, and the series may have further members that aren't given here. A pair of members is compared in the methods that have both. The methods disagree on it if two put it in opposite orders, each by more than any stated margin, and it's otherwise too close to tell if one is within that margin. Signs are counted likewise. A percentage is null where the mean size is within the margin. Agreement between methods doesn't show that they're right.", "quantities": [{"quantity": "the barrier from the lowest earlier minimum on the surface to the saddle, in eV", "methods_and_checks": ["A model of a step in thermal atomic layer etching. Materials and reagents are varied systematically, so this pair needn't be a known or workable etch. A star marks what is bound to the surface. Each gas is the one written molecule, though some would condense or form dimers, as those of Al and Ga do strongly. Plane-wave PAW DFT on slabs in the DFT code, with no zero-point terms. A learned potential proposed the structures, r²SCAN+rVV10 converged them, and any other method is a single point on those. This sort missed our check against the temperatures at which chlorosilanes begin to exchange Cl for F on fluoride powders, which tests only an order. Over 14 cases, the path's highest point over the free reagent in r²SCAN+rVV10 put 16 of 22 like pairs (73%) in the measured order, where the mark was 75% and chance gives 50%. No other reagent or sort of surface was tested. Si(CH₃)₄, which doesn't react, lay above SiCl₄ on 5 of the 5 fluorides that have both values, where the mark was 5 of 6. No single step's measured barrier was found. RPBE has no dispersion term, so can put a state that dispersion binds, as it does a large adsorbed molecule, far too high. The methods' agreement is therefore also counted without it. A search with twice the effort and another seed led DFT to a highest saddle or a product over 0.1 eV lower in 8 of 28 repeated cases (by up to 1.19 eV), and to another sort of outcome in 3. On bare oxides alone, it found a lower one in 4 of 7. "], "members": [{"member": "BaF₂", "note": "F* + BCl₃ → Cl* + BFCl₂. B goes to a bridging F of the same Ba atom. The B–F bond forms before the path's start. Any barrier on the way into that adduct is unknown. In r²SCAN+rVV10 this path's own products lie 0.3 eV above the saddle. Its own record lists a doubt. Its saddle is very loose, or another motion's.", "r²SCAN+rVV10": 0.5, "HSE06-D3(BJ)": 0.44, "rev-vdW-DF2": 0.4, "RPBE": -0.03, "ωB97M-V": 0.49}, {"member": "CaF₂", "note": "F* + BCl₃ → Cl* + BFCl₂. B goes to a bridging F of the same Ca atom. The B–F bond forms before the path's start. Any barrier on the way into that adduct is unknown. In r²SCAN+rVV10 this path's own products lie 0.2 eV above the saddle. Its own record lists a doubt. Its saddle is very loose, or another motion's.", "r²SCAN+rVV10": 0.32, "HSE06-D3(BJ)": 0.31, "rev-vdW-DF2": 0.3, "RPBE": 0.18, "ωB97M-V": 0.33}, {"member": "CdF₂", "note": "F* + BCl₃ → Cl* + BFCl₂. B goes to a bridging F of the same Cd atom. Another pose relaxed to a reacted state, so there may be an easier way. The B–F bond forms before the path's start. Any barrier on the way into that adduct is unknown. Its own record lists a doubt. Its saddle is very loose, or another motion's.", "r²SCAN+rVV10": 0.17, "HSE06-D3(BJ)": 0.1, "rev-vdW-DF2": 0.08, "RPBE": -0.14, "ωB97M-V": 0.17}], "agreement": {"margin": 0.03, "all methods but RPBE": {"on_each_member's_sign": {"agree": 3, "disagree": 0}, "on_each_pair's_order": {"agree": 3, "disagree": 0}}, "all methods": {"on_each_member's_sign": {"agree": 1, "disagree": 1, "too_close_to_tell": 1}, "on_each_pair's_order": {"agree": 2, "disagree": 1}}, "HSE06-D3(BJ) against r²SCAN+rVV10": {"on_each_member's_sign": {"agree": 3, "disagree": 0}, "on_each_pair's_order": {"agree": 3, "disagree": 0}, "mean_difference": -0.0467, "mean_absolute_difference_as_percent_of_the_mean_size": 14.1, "mean_absolute_difference_in_changes_between_members_as_percent_of_their_mean_size": 18.2}, "rev-vdW-DF2 against r²SCAN+rVV10": {"on_each_member's_sign": {"agree": 3, "disagree": 0}, "on_each_pair's_order": {"agree": 3, "disagree": 0}, "mean_difference": -0.07, "mean_absolute_difference_as_percent_of_the_mean_size": 21.2, "mean_absolute_difference_in_changes_between_members_as_percent_of_their_mean_size": 24.2}, "ωB97M-V against r²SCAN+rVV10": {"on_each_member's_sign": {"agree": 3, "disagree": 0}, "on_each_pair's_order": {"agree": 3, "disagree": 0}, "mean_difference": 0.0, "mean_absolute_difference_as_percent_of_the_mean_size": 2.0, "mean_absolute_difference_in_changes_between_members_as_percent_of_their_mean_size": 6.1}, "RPBE against r²SCAN+rVV10": {"on_each_member's_sign": {"agree": 1, "disagree": 1, "too_close_to_tell": 1}, "on_each_pair's_order": {"agree": 2, "disagree": 1}, "mean_difference": -0.327, "mean_absolute_difference_as_percent_of_the_mean_size": 99.0, "mean_absolute_difference_in_changes_between_members_as_percent_of_their_mean_size": 118.2}}}, {"quantity": "the largest rise on the whole way from the reactants to the products, any desorption included, in eV", "methods_and_checks": ["A model of a step in thermal atomic layer etching. Materials and reagents are varied systematically, so this pair needn't be a known or workable etch. A star marks what is bound to the surface. Each gas is the one written molecule, though some would condense or form dimers, as those of Al and Ga do strongly. Plane-wave PAW DFT on slabs in the DFT code, with no zero-point terms. A learned potential proposed the structures, r²SCAN+rVV10 converged them, and any other method is a single point on those. This sort missed our check against the temperatures at which chlorosilanes begin to exchange Cl for F on fluoride powders, which tests only an order. Over 14 cases, the path's highest point over the free reagent in r²SCAN+rVV10 put 16 of 22 like pairs (73%) in the measured order, where the mark was 75% and chance gives 50%. No other reagent or sort of surface was tested. Si(CH₃)₄, which doesn't react, lay above SiCl₄ on 5 of the 5 fluorides that have both values, where the mark was 5 of 6. No single step's measured barrier was found. RPBE has no dispersion term, so can put a state that dispersion binds, as it does a large adsorbed molecule, far too high. The methods' agreement is therefore also counted without it. A search with twice the effort and another seed led DFT to a highest saddle or a product over 0.1 eV lower in 8 of 28 repeated cases (by up to 1.19 eV), and to another sort of outcome in 3. On bare oxides alone, it found a lower one in 4 of 7. "], "members": [{"member": "BaF₂", "note": "F* + BCl₃ → Cl* + BFCl₂. B goes to a bridging F of the same Ba atom. The B–F bond forms before the path's start. Any barrier on the way into that adduct is unknown. In r²SCAN+rVV10 this path's own products lie 0.3 eV above the saddle. In r²SCAN+rVV10 it is the leaving molecule's desorption (with any later settling of the surface), after the exchange, from the most strongly bound state that a separate search found, into which no path was calculated. Along the path alone it's 0.81 eV. Its own record lists a doubt.", "r²SCAN+rVV10": 1.55, "HSE06-D3(BJ)": 1.61, "rev-vdW-DF2": 1.29, "RPBE": 0.51, "ωB97M-V": 1.54}, {"member": "CaF₂", "note": "F* + BCl₃ → Cl* + BFCl₂. B goes to a bridging F of the same Ca atom. The B–F bond forms before the path's start. Any barrier on the way into that adduct is unknown. In r²SCAN+rVV10 this path's own products lie 0.2 eV above the saddle. In r²SCAN+rVV10 it is the leaving molecule's desorption (with any later settling of the surface), after the exchange, from the most strongly bound state that a separate search found, into which no path was calculated. Along the path alone it's 0.56 eV. Its own record lists a doubt.", "r²SCAN+rVV10": 1.35, "HSE06-D3(BJ)": 1.37, "rev-vdW-DF2": 1.05, "RPBE": 0.18, "ωB97M-V": 1.29}, {"member": "CdF₂", "note": "F* + BCl₃ → Cl* + BFCl₂. B goes to a bridging F of the same Cd atom. Another pose relaxed to a reacted state, so there may be an easier way. The B–F bond forms before the path's start. Any barrier on the way into that adduct is unknown. In r²SCAN+rVV10 it is the leaving molecule's desorption (with any later settling of the surface), after the exchange, from the most strongly bound state that a separate search found, into which no path was calculated. Along the path alone it's 0.33 eV. Its own record lists a doubt.", "r²SCAN+rVV10": 1.59, "HSE06-D3(BJ)": 1.64, "rev-vdW-DF2": 1.29, "RPBE": 0.41, "ωB97M-V": 1.48}], "agreement": {"margin": 0.03, "all methods but RPBE": {"on_each_member's_sign": {"agree": 3, "disagree": 0}, "on_each_pair's_order": {"agree": 2, "disagree": 1}}, "all methods": {"on_each_member's_sign": {"agree": 3, "disagree": 0}, "on_each_pair's_order": {"agree": 2, "disagree": 1}}, "HSE06-D3(BJ) against r²SCAN+rVV10": {"on_each_member's_sign": {"agree": 3, "disagree": 0}, "on_each_pair's_order": {"agree": 2, "disagree": 0, "too_close_to_tell": 1}, "mean_difference": 0.0433, "mean_absolute_difference_as_percent_of_the_mean_size": 2.9, "mean_absolute_difference_in_changes_between_members_as_percent_of_their_mean_size": 16.7}, "rev-vdW-DF2 against r²SCAN+rVV10": {"on_each_member's_sign": {"agree": 3, "disagree": 0}, "on_each_pair's_order": {"agree": 2, "disagree": 0, "too_close_to_tell": 1}, "mean_difference": -0.287, "mean_absolute_difference_as_percent_of_the_mean_size": 19.2, "mean_absolute_difference_in_changes_between_members_as_percent_of_their_mean_size": 16.7}, "ωB97M-V against r²SCAN+rVV10": {"on_each_member's_sign": {"agree": 3, "disagree": 0}, "on_each_pair's_order": {"agree": 2, "disagree": 1}, "mean_difference": -0.06, "mean_absolute_difference_as_percent_of_the_mean_size": 4.0, "mean_absolute_difference_in_changes_between_members_as_percent_of_their_mean_size": 41.7}, "RPBE against r²SCAN+rVV10": {"on_each_member's_sign": {"agree": 3, "disagree": 0}, "on_each_pair's_order": {"agree": 2, "disagree": 1}, "mean_difference": -1.13, "mean_absolute_difference_as_percent_of_the_mean_size": 75.5, "mean_absolute_difference_in_changes_between_members_as_percent_of_their_mean_size": 58.3}}}, {"quantity": "the saddle's energy from the gas, in eV", "methods_and_checks": ["A model of a step in thermal atomic layer etching. Materials and reagents are varied systematically, so this pair needn't be a known or workable etch. A star marks what is bound to the surface. Each gas is the one written molecule, though some would condense or form dimers, as those of Al and Ga do strongly. Plane-wave PAW DFT on slabs in the DFT code, with no zero-point terms. A learned potential proposed the structures, r²SCAN+rVV10 converged them, and any other method is a single point on those. This sort missed our check against the temperatures at which chlorosilanes begin to exchange Cl for F on fluoride powders, which tests only an order. Over 14 cases, the path's highest point over the free reagent in r²SCAN+rVV10 put 16 of 22 like pairs (73%) in the measured order, where the mark was 75% and chance gives 50%. No other reagent or sort of surface was tested. Si(CH₃)₄, which doesn't react, lay above SiCl₄ on 5 of the 5 fluorides that have both values, where the mark was 5 of 6. No single step's measured barrier was found. RPBE has no dispersion term, so can put a state that dispersion binds, as it does a large adsorbed molecule, far too high. The methods' agreement is therefore also counted without it. A search with twice the effort and another seed led DFT to a highest saddle or a product over 0.1 eV lower in 8 of 28 repeated cases (by up to 1.19 eV), and to another sort of outcome in 3. On bare oxides alone, it found a lower one in 4 of 7. "], "members": [{"member": "BaF₂", "note": "F* + BCl₃ → Cl* + BFCl₂. B goes to a bridging F of the same Ba atom. The B–F bond forms before the path's start. Any barrier on the way into that adduct is unknown. In r²SCAN+rVV10 this path's own products lie 0.3 eV above the saddle. Its own record lists a doubt. Its saddle is very loose, or another motion's.", "r²SCAN+rVV10": -1.21, "HSE06-D3(BJ)": -1.34, "rev-vdW-DF2": -1.0, "RPBE": -0.49, "ωB97M-V": -1.23}, {"member": "CaF₂", "note": "F* + BCl₃ → Cl* + BFCl₂. B goes to a bridging F of the same Ca atom. The B–F bond forms before the path's start. Any barrier on the way into that adduct is unknown. In r²SCAN+rVV10 this path's own products lie 0.2 eV above the saddle. Its own record lists a doubt. Its saddle is very loose, or another motion's.", "r²SCAN+rVV10": -1.04, "HSE06-D3(BJ)": -1.15, "rev-vdW-DF2": -0.76, "RPBE": 0.03, "ωB97M-V": -0.99}, {"member": "CdF₂", "note": "F* + BCl₃ → Cl* + BFCl₂. B goes to a bridging F of the same Cd atom. Another pose relaxed to a reacted state, so there may be an easier way. The B–F bond forms before the path's start. Any barrier on the way into that adduct is unknown. Its own record lists a doubt. Its saddle is very loose, or another motion's.", "r²SCAN+rVV10": -1.45, "HSE06-D3(BJ)": -1.48, "rev-vdW-DF2": -1.15, "RPBE": -0.2, "ωB97M-V": -1.39}], "agreement": {"margin": 0.03, "all methods but RPBE": {"on_each_member's_sign": {"agree": 3, "disagree": 0}, "on_each_pair's_order": {"agree": 3, "disagree": 0}}, "all methods": {"on_each_member's_sign": {"agree": 2, "disagree": 0, "too_close_to_tell": 1}, "on_each_pair's_order": {"agree": 2, "disagree": 1}}, "HSE06-D3(BJ) against r²SCAN+rVV10": {"on_each_member's_sign": {"agree": 3, "disagree": 0}, "on_each_pair's_order": {"agree": 3, "disagree": 0}, "mean_difference": -0.09, "mean_absolute_difference_as_percent_of_the_mean_size": 7.3, "mean_absolute_difference_in_changes_between_members_as_percent_of_their_mean_size": 24.4}, "rev-vdW-DF2 against r²SCAN+rVV10": {"on_each_member's_sign": {"agree": 3, "disagree": 0}, "on_each_pair's_order": {"agree": 3, "disagree": 0}, "mean_difference": 0.263, "mean_absolute_difference_as_percent_of_the_mean_size": 21.4, "mean_absolute_difference_in_changes_between_members_as_percent_of_their_mean_size": 22.0}, "ωB97M-V against r²SCAN+rVV10": {"on_each_member's_sign": {"agree": 3, "disagree": 0}, "on_each_pair's_order": {"agree": 3, "disagree": 0}, "mean_difference": 0.03, "mean_absolute_difference_as_percent_of_the_mean_size": 3.5, "mean_absolute_difference_in_changes_between_members_as_percent_of_their_mean_size": 19.5}, "RPBE against r²SCAN+rVV10": {"on_each_member's_sign": {"agree": 2, "disagree": 0, "too_close_to_tell": 1}, "on_each_pair's_order": {"agree": 2, "disagree": 1}, "mean_difference": 1.01, "mean_absolute_difference_as_percent_of_the_mean_size": 82.2, "mean_absolute_difference_in_changes_between_members_as_percent_of_their_mean_size": 129.3}}}, {"quantity": "the adsorption energy, in eV", "methods_and_checks": ["A model of a step in thermal atomic layer etching. Materials and reagents are varied systematically, so this pair needn't be a known or workable etch. A star marks what is bound to the surface. Each gas is the one written molecule, though some would condense or form dimers, as those of Al and Ga do strongly. Plane-wave PAW DFT on slabs in the DFT code, with no zero-point terms. A learned potential proposed the structures, r²SCAN+rVV10 converged them, and any other method is a single point on those. This sort missed our check against the temperatures at which chlorosilanes begin to exchange Cl for F on fluoride powders, which tests only an order. Over 14 cases, the path's highest point over the free reagent in r²SCAN+rVV10 put 16 of 22 like pairs (73%) in the measured order, where the mark was 75% and chance gives 50%. No other reagent or sort of surface was tested. Si(CH₃)₄, which doesn't react, lay above SiCl₄ on 5 of the 5 fluorides that have both values, where the mark was 5 of 6. No single step's measured barrier was found. RPBE has no dispersion term, so can put a state that dispersion binds, as it does a large adsorbed molecule, far too high. The methods' agreement is therefore also counted without it. A search with twice the effort and another seed led DFT to a highest saddle or a product over 0.1 eV lower in 8 of 28 repeated cases (by up to 1.19 eV), and to another sort of outcome in 3. On bare oxides alone, it found a lower one in 4 of 7. "], "members": [{"member": "BaF₂", "note": "F* + BCl₃ → Cl* + BFCl₂. The gas is bound as an adduct, by its B to the surface's F. Its own record lists a doubt.", "r²SCAN+rVV10": -1.71, "HSE06-D3(BJ)": -1.78, "rev-vdW-DF2": -1.4, "RPBE": -0.47, "ωB97M-V": -1.72}, {"member": "CaF₂", "note": "F* + BCl₃ → Cl* + BFCl₂. The gas is bound as an adduct, by its B to the surface's F. Its own record lists a doubt.", "r²SCAN+rVV10": -1.36, "HSE06-D3(BJ)": -1.46, "rev-vdW-DF2": -1.06, "RPBE": -0.15, "ωB97M-V": -1.33}, {"member": "CdF₂", "note": "F* + BCl₃ → Cl* + BFCl₂. The gas is bound as an adduct, by its B to the surface's F. Its own record lists a doubt.", "r²SCAN+rVV10": -1.62, "HSE06-D3(BJ)": -1.58, "rev-vdW-DF2": -1.23, "RPBE": -0.06, "ωB97M-V": -1.56}], "agreement": {"margin": 0.03, "all methods but RPBE": {"on_each_member's_sign": {"agree": 3, "disagree": 0}, "on_each_pair's_order": {"agree": 3, "disagree": 0}}, "all methods": {"on_each_member's_sign": {"agree": 3, "disagree": 0}, "on_each_pair's_order": {"agree": 2, "disagree": 1}}, "HSE06-D3(BJ) against r²SCAN+rVV10": {"on_each_member's_sign": {"agree": 3, "disagree": 0}, "on_each_pair's_order": {"agree": 3, "disagree": 0}, "mean_difference": -0.0433, "mean_absolute_difference_as_percent_of_the_mean_size": 4.5, "mean_absolute_difference_in_changes_between_members_as_percent_of_their_mean_size": 40.0}, "rev-vdW-DF2 against r²SCAN+rVV10": {"on_each_member's_sign": {"agree": 3, "disagree": 0}, "on_each_pair's_order": {"agree": 3, "disagree": 0}, "mean_difference": 0.333, "mean_absolute_difference_as_percent_of_the_mean_size": 21.3, "mean_absolute_difference_in_changes_between_members_as_percent_of_their_mean_size": 25.7}, "ωB97M-V against r²SCAN+rVV10": {"on_each_member's_sign": {"agree": 3, "disagree": 0}, "on_each_pair's_order": {"agree": 3, "disagree": 0}, "mean_difference": 0.0267, "mean_absolute_difference_as_percent_of_the_mean_size": 2.1, "mean_absolute_difference_in_changes_between_members_as_percent_of_their_mean_size": 20.0}, "RPBE against r²SCAN+rVV10": {"on_each_member's_sign": {"agree": 3, "disagree": 0}, "on_each_pair's_order": {"agree": 2, "disagree": 1}, "mean_difference": 1.34, "mean_absolute_difference_as_percent_of_the_mean_size": 85.5, "mean_absolute_difference_in_changes_between_members_as_percent_of_their_mean_size": 100.0}}}, {"quantity": "the reaction energy, in eV", "methods_and_checks": ["A model of a step in thermal atomic layer etching. Materials and reagents are varied systematically, so this pair needn't be a known or workable etch. A star marks what is bound to the surface. Each gas is the one written molecule, though some would condense or form dimers, as those of Al and Ga do strongly. Plane-wave PAW DFT on slabs in the DFT code, with no zero-point terms. A learned potential proposed the structures, r²SCAN+rVV10 converged them, and any other method is a single point on those. This sort missed our check against the temperatures at which chlorosilanes begin to exchange Cl for F on fluoride powders, which tests only an order. Over 14 cases, the path's highest point over the free reagent in r²SCAN+rVV10 put 16 of 22 like pairs (73%) in the measured order, where the mark was 75% and chance gives 50%. No other reagent or sort of surface was tested. Si(CH₃)₄, which doesn't react, lay above SiCl₄ on 5 of the 5 fluorides that have both values, where the mark was 5 of 6. No single step's measured barrier was found. RPBE has no dispersion term, so can put a state that dispersion binds, as it does a large adsorbed molecule, far too high. The methods' agreement is therefore also counted without it. A search with twice the effort and another seed led DFT to a highest saddle or a product over 0.1 eV lower in 8 of 28 repeated cases (by up to 1.19 eV), and to another sort of outcome in 3. On bare oxides alone, it found a lower one in 4 of 7. "], "members": [{"member": "BaF₂", "note": "F* + BCl₃ → Cl* + BFCl₂. Its own record lists a doubt.", "r²SCAN+rVV10": -0.9, "HSE06-D3(BJ)": -0.99, "rev-vdW-DF2": -0.77, "RPBE": -0.66, "ωB97M-V": -0.94}, {"member": "CaF₂", "note": "F* + BCl₃ → Cl* + BFCl₂. Its own record lists a doubt.", "r²SCAN+rVV10": -0.8, "HSE06-D3(BJ)": -0.87, "rev-vdW-DF2": -0.66, "RPBE": -0.53, "ωB97M-V": -0.82}, {"member": "CdF₂", "note": "F* + BCl₃ → Cl* + BFCl₂. Its own record lists a doubt.", "r²SCAN+rVV10": -1.37, "HSE06-D3(BJ)": -1.45, "rev-vdW-DF2": -1.29, "RPBE": -1.07, "ωB97M-V": -1.38}], "agreement": {"margin": 0.03, "all methods but RPBE": {"on_each_member's_sign": {"agree": 3, "disagree": 0}, "on_each_pair's_order": {"agree": 3, "disagree": 0}}, "all methods": {"on_each_member's_sign": {"agree": 3, "disagree": 0}, "on_each_pair's_order": {"agree": 3, "disagree": 0}}, "HSE06-D3(BJ) against r²SCAN+rVV10": {"on_each_member's_sign": {"agree": 3, "disagree": 0}, "on_each_pair's_order": {"agree": 3, "disagree": 0}, "mean_difference": -0.08, "mean_absolute_difference_as_percent_of_the_mean_size": 7.8, "mean_absolute_difference_in_changes_between_members_as_percent_of_their_mean_size": 3.5}, "rev-vdW-DF2 against r²SCAN+rVV10": {"on_each_member's_sign": {"agree": 3, "disagree": 0}, "on_each_pair's_order": {"agree": 3, "disagree": 0}, "mean_difference": 0.117, "mean_absolute_difference_as_percent_of_the_mean_size": 11.4, "mean_absolute_difference_in_changes_between_members_as_percent_of_their_mean_size": 10.5}, "ωB97M-V against r²SCAN+rVV10": {"on_each_member's_sign": {"agree": 3, "disagree": 0}, "on_each_pair's_order": {"agree": 3, "disagree": 0}, "mean_difference": -0.0233, "mean_absolute_difference_as_percent_of_the_mean_size": 2.3, "mean_absolute_difference_in_changes_between_members_as_percent_of_their_mean_size": 5.3}, "RPBE against r²SCAN+rVV10": {"on_each_member's_sign": {"agree": 3, "disagree": 0}, "on_each_pair's_order": {"agree": 3, "disagree": 0}, "mean_difference": 0.27, "mean_absolute_difference_as_percent_of_the_mean_size": 26.4, "mean_absolute_difference_in_changes_between_members_as_percent_of_their_mean_size": 10.5}}}]}